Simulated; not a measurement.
{"formula": "CuTiTe2", "space_group": "P2_1/m", "property": "electric field gradients and quadrupole couplings", "method": {"name": "r²SCAN", "program": "dft", "known_error": "In our tests on 74 crystals, none a known magnet or with a U, 83 quadrupole couplings lay typically 10% from the measured ones, but small ones can be far off, and in four salts with nearly degenerate d orbitals Fe's Mössbauer splittings were mostly 1.6 to 3 times too large."}, "notes": ["The gradients are for atoms at rest. Vzz is the tensor's principal value of largest size. A coupling is the size of eQVzz/h, for the isotope's tabulated quadrupole moment Q (Stone, IAEA, INDC(NDS)-0833, 2021). A site's number counts its element's sites in the structure's order.", "Spin–orbit coupling is left out, which can move the gradients at and beside Te. In our tests it moved some heavy elements' by next to nothing, and Bi's in Bi₂Se₃ by over half.", "The gradients are those of the magnetic state, whose order, uneven filling of the orbitals or slight distortion can give a site a gradient or an asymmetry that the structure's symmetry forbids. Where it makes a site's atoms differ, the largest is given. An NQR line leaves out the hyperfine field of that order, which would split it.", "The remaining notes are on the crystal's structure and ground state.", "r²SCAN can give a metal moments that are too large, or that the real one lacks, and can choose the wrong order."], "caution": "Some of these results are doubtful; see the notes after them.", "structure": {"cell": {"a": 6.938, "b": 3.992, "c": 7.186, "beta": 109.17}, "sites": [["Cu", "2e", 0.1016, 0.25, 0.0959], ["Ti", "2e", 0.305, 0.25, 0.5065], ["Te", "2e", 0.5005, 0.25, 0.2302], ["Te", "2e", 0.9943, 0.25, 0.7116]], "relaxed_in": "r²SCAN", "starting_structure": "a calculated one from the Alexandria database"}, "values": {"sites": {"Cu": {"Vzz_1e21_V_per_m2": 1.56, "asymmetry": 0.39, "Vzz_axis": "at 81° to its shortest bond (to Cu)", "isotope": "63Cu", "quadrupole_coupling_size_MHz": 8.29, "highest_NQR_line_MHz": 4.25}, "Ti": {"Vzz_1e21_V_per_m2": -3.03, "asymmetry": 0.35, "isotope": "49Ti", "quadrupole_coupling_size_MHz": 18.1, "highest_NQR_line_MHz": 3.82}, "Te1": {"Vzz_1e21_V_per_m2": 10.5, "asymmetry": 0.48}, "Te2": {"Vzz_1e21_V_per_m2": -14.1, "asymmetry": 0.48}}}, "ground_state": {"method": "r²SCAN", "program": "dft", "energy_above_hull_meV_per_atom": 25, "magnetic_order": "ferromagnetic"}, "notes_on_the_results": {"notes": ["By Löwdin's projections, Cu's d orbitals hold 9.81 electrons, and dxy + dx²−y² − (dxz + dyz)/2 − dz² is +0.03, with z along the axis of Vzz. These counts move charge from anions to cations, so they compare only between sites with like neighbours, and to about 0.03 electron. A positive imbalance makes Vzz more positive, but uneven p orbitals, which aren't counted, often outweigh it.", "At Ti, Te1 and Te2, a coarser mesh of k-points may change the gradient by up to a quarter, or by 0.04 × 10²¹ V/m² where it is small."]}, "run_times": {"this_property": ["r²SCAN single point with electric field gradients, 2 runs (8 atoms, spin-polarised): 83 s (1,008 k-points) and 2.3 min (2,112 k-points) on 16 vCPUs (AMD EPYC).", "r²SCAN single point (8 atoms, 480 k-points, spin-polarised): 34 s on 16 vCPUs (AMD EPYC).", "Together these used 68 vCPU-minutes."]}}